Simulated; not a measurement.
{"formula": "MnFeTi2O6", "space_group": "P1", "property": "band gap", "method": {"name": "HSE06, without phonons or spin–orbit coupling", "program": "dft", "known_error": "In our tests on 44 magnetic insulators of 3d metals, HSE06 missed the measured gap, mostly an edge of absorption, by 0.7 eV on average, and was usually too wide."}, "notes": ["Whether the gap is direct is judged in the zone of the magnetic cell, which is twice as large as the crystal's primitive cell and folds its bands.", "Excitations within a partly filled d shell can absorb light far below this gap.", "The remaining notes are on the crystal's structure and ground state.", "r²SCAN+U can choose the wrong magnetic order, or give one to a crystal that really has none."], "values": {"band_gap_eV": 2.64, "gap_type": "indirect, but nearly direct", "least_direct_gap_eV": 2.66, "sizes_of_the_largest_moments_within_atomic_spheres_μB": {"Mn": 4.15, "Fe": 3.42}}, "structure": {"cell": {"a": 5.11, "b": 5.113, "c": 5.552, "alpha": 91.16, "beta": 116.32, "gamma": 119.55}, "sites": [["Mn", "1a", 0, 0, 0], ["Fe", "1a", 0.4273, 0.7106, 0.1435], ["Ti", "1a", 0.0097, 0.5025, 0.5165], ["Ti", "1a", 0.4249, 0.2094, 0.6349], ["O", "1a", 0.214, 0.791, 0.3441], ["O", "1a", 0.2372, 0.9198, 0.8095], ["O", "1a", 0.4953, 0.5729, 0.8197], ["O", "1a", 0.5533, 0.4065, 0.3481], ["O", "1a", 0.8862, 0.3108, 0.8079], ["O", "1a", 0.9439, 0.1364, 0.3465]], "relaxed_in": "r²SCAN+U (U = 1.7 eV on Mn, 2.5 eV on Fe and 1.4 eV on Ti)", "starting_structure": "a calculated one from the Materials Project"}, "ground_state": {"method": "r²SCAN+U", "program": "dft", "energy_above_hull_meV_per_atom": 0, "band_gap_eV": 2.1, "magnetic_order": "antiferromagnetic"}, "run_times": {"this_property": ["HSE06 single point with band energies (20 atoms, 32 k-points, bands at 3 k-points, spin-polarised): 8.2 min on 16 vCPUs (AMD EPYC)."]}}